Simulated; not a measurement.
{"material": "amorphous BTaO₄ on monolayer WS₂", "family": "amorphous insulators on monolayer channels", "design": {"channel": "WS2", "host": "Ta", "guest": "B", "share": 0.5, "nitrogen": 0}, "what": "one periodic stack of amorphous BTaO₄ and monolayer WS₂, with two interfaces", "formula": "Ta20W12B20H8O84S24", "method": "A stack is periodic, with one perfect trigonal prismatic sheet of 12 formula units between the two faces of a film of the insulator. The film was melted and quenched alone by the learned potential PET-MAD, with every mass set to 25 u, and four hydrogens on each face, which extra anions balance (two H₂O in an oxide). Restraints kept it within 21 Å, the anions apart, and each hydrogen on an anion near its face. That potential, with D3's dispersion, laid the sheet on the film and set the stack's height. Then r²SCAN+rVV10 relaxed its atoms for up to about eight steps at Γ, and r²SCAN at one other k-point lined up the sheet and the film's middle by the potentials at their atoms. The insulator's edges are medians over 6 cells of the glass alone, which PET-MAD quenched and r²SCAN relaxed. They are from PBE0 with 1/ε∞ of exact exchange, in one snapshot of PET-MAD's zero-point and 300 K vibrations. The sheet is cut from the 2H crystal, as r²SCAN+rVV10 relaxes that. Its edges are the free sheet's in HSE06, each moved as spin–orbit coupling moves r²SCAN's. The code is our DFT code, but for the crystal, the spin–orbit shifts and the glass's ε∞, which are VASP's.", "check_against_measurements": {"summary": "This method failed its check, against 20 barriers for holes by photoemission on MoS₂ and WS₂ of one or more layers. A change of insulator was 1.31 eV off (root mean square), where 0.5 was allowed and predicting no change gives 1.28. The values were 1.0 eV off, and the worst, one each of TiO₂ and ZnO, 2.5 eV. Three changes of channel on silica were 0.95 eV off, against 0.57. Six conduction edges by internal photoemission were from 0.4 eV too low to 1.4 eV too high. These figures are from before hydrogen was tethered to the anions in the melt. The channel's gap, which the barrier for electrons subtracts, is unchecked, as are the density, the permittivity and the bonds.", "properties": {}}, "caveats": ["The barriers rest on the dipoles of the film's faces, which the potential and the assumed amount of hydrogen set, and the standard errors leave that out. The potential feels no long-range field, and nothing keeps a film unpolarised. So a stack's barriers are for the film's middle, between faces whose own can differ by 2 eV. An insulator that is grown on a sheet may meet it quite differently, and its screening of the sheet's gap isn't included.", "A stack has a gap if r²SCAN gives it over 0.3 eV at its one k-point. The others are averaged in, and the mean is unsound if they are the majority.", "By our own rule, a cell is partly crystallised if its cations' strongest Bragg peak is over half a perfect crystal's. Glassy ones have 0.15 to 0.4 of it, and some lie between.", "The hybrid's gaps of these glasses can miss those of real films by about 2 eV either way. Silica's is 9.9 eV against a measured 8.9 (Afanas'ev and Stesmans, 2000).", "The quick quench leaves defects in some films, such as molecules of water, or silicon with under four anions."], "this_stack": {"electron_barrier_ev": 0.463, "hole_barrier_ev": 3.966, "r2scan_gap_at_one_k_point_ev": 1.608}, "mean_of_all_stacks": {"electron_barrier_ev": 1.041, "hole_barrier_ev": 3.39, "percent_with_a_gap": 100.0}, "partly_crystallised": false, "strongest_bragg_peak_of_the_cations": 0.185, "closest_pair_across_without_hydrogen": {"atoms": "S–O", "angstrom": 3.02}, "hydrogens_on_no_anion": 0, "oxygens_with_two_or_more_hydrogens": 1, "quench_ps": 14.1, "structure_from_learned_potential": {"lattice_angstrom": [[10.97, 0.0, 0.0], [-5.485, 9.5, 0.0], [0.0, 0.0, 26.71]], "sites_fractional": [["W", 0.1597, 0.655, 0.0564], ["S", 0.8266, 0.3219, 0.9975], ["S", 0.8269, 0.3216, 0.1145], ["W", 0.3261, 0.9881, 0.0561], ["S", 0.9932, 0.6545, 0.9977], ["S", 0.993, 0.6554, 0.1148], ["W", 0.1595, 0.1545, 0.0558], ["S", 0.8256, 0.8208, 0.9984], ["S", 0.8259, 0.8217, 0.1139], ["W", 0.3262, 0.4883, 0.0563], ["S", 0.9932, 0.1548, 0.9973], ["S", 0.9936, 0.1554, 0.1144], ["W", 0.4928, 0.8216, 0.0564], ["S", 0.1606, 0.4893, 0.9979], ["S", 0.1589, 0.4875, 0.1145], ["W", 0.493, 0.3217, 0.0562], ["S", 0.1592, 0.9877, 0.9973], ["S", 0.1595, 0.9888, 0.1144], ["W", 0.6584, 0.6537, 0.0565], ["S", 0.3267, 0.3222, 0.9977], ["S", 0.3253, 0.321, 0.114], ["W", 0.8264, 0.9889, 0.0561], ["S", 0.4924, 0.6548, 0.998], ["S", 0.4922, 0.6549, 0.115], ["W", 0.6595, 0.1551, 0.0561], ["S", 0.3263, 0.8211, 0.9979], ["S", 0.3261, 0.8218, 0.115], ["W", 0.826, 0.4882, 0.0563], ["S", 0.4927, 0.1551, 0.9977], ["S", 0.4925, 0.1552, 0.1147], ["W", 0.9934, 0.8214, 0.056], ["S", 0.6595, 0.4884, 0.9977], ["S", 0.6591, 0.4876, 0.115], ["W", 0.9931, 0.3216, 0.0558], ["S", 0.6593, 0.9878, 0.9977], ["S", 0.6601, 0.9889, 0.1147], ["Ta", 0.403, 0.1861, 0.6081], ["Ta", 0.9216, 0.8302, 0.7364], ["Ta", 0.1506, 0.6875, 0.7092], ["Ta", 0.7175, 0.9185, 0.6914], ["O", 0.6655, 0.8306, 0.3955], ["O", 0.7518, 0.6487, 0.7369], ["O", 0.6267, 0.6526, 0.808], ["O", 0.4795, 0.2791, 0.3261], ["B", 0.3879, 0.8984, 0.5753], ["B", 0.4666, 0.7172, 0.8582], ["B", 0.629, 0.5946, 0.7635], ["O", 0.5684, 0.3393, 0.4218], ["O", 0.0299, 0.2886, 0.7152], ["B", 0.9074, 0.4457, 0.422], ["O", 0.9702, 0.9295, 0.2172], ["O", 0.6012, 0.3128, 0.6012], ["O", 0.3018, 0.5971, 0.4827], ["Ta", 0.1487, 0.5468, 0.8434], ["Ta", 0.1878, 0.3037, 0.5978], ["O", 0.3856, 0.0045, 0.5987], ["O", 0.952, 0.3548, 0.2681], ["O", 0.357, 0.0477, 0.4368], ["O", 0.7694, 0.0367, 0.8401], ["Ta", 0.4358, 0.734, 0.5238], ["O", 0.1352, 0.4271, 0.7886], ["O", 0.0455, 0.8108, 0.8846], ["O", 0.3585, 0.0352, 0.3486], ["O", 0.4528, 0.8244, 0.5955], ["O", 0.4933, 0.8091, 0.8175], ["O", 0.7856, 0.1981, 0.5775], ["Ta", 0.7948, 0.2341, 0.5103], ["O", 0.3551, 0.6899, 0.7154], ["O", 0.8836, 0.8992, 0.6784], ["O", 0.3431, 0.597, 0.8618], ["O", 0.4002, 0.1982, 0.5302], ["Ta", 0.8381, 0.1929, 0.3134], ["O", 0.4615, 0.6092, 0.3896], ["Ta", 0.0823, 0.6726, 0.3752], ["O", 0.2657, 0.1897, 0.3658], ["O", 0.7538, 0.0529, 0.2726], ["O", 0.2158, 0.6035, 0.2274], ["O", 0.3457, 0.8495, 0.5277], ["O", 0.8064, 0.1058, 0.3802], ["O", 0.5795, 0.7485, 0.6631], ["B", 0.2988, 0.3076, 0.2286], ["O", 0.7226, 0.2755, 0.3311], ["O", 0.8195, 0.3211, 0.4399], ["O", 0.0555, 0.5198, 0.4272], ["O", 0.8772, 0.3117, 0.6563], ["Ta", 0.1474, 0.4565, 0.2751], ["O", 0.5848, 0.764, 0.8867], ["O", 0.0022, 0.7821, 0.354], ["B", 0.5806, 0.7156, 0.368], ["O", 0.3006, 0.505, 0.3219], ["O", 0.9595, 0.9345, 0.3033], ["O", 0.0655, 0.216, 0.4506], ["O", 0.0198, 0.4964, 0.7106], ["O", 0.8606, 0.8662, 0.8887], ["B", 0.97, 0.3604, 0.6938], ["O", 0.6207, 0.5073, 0.553], ["O", 0.2597, 0.3519, 0.7359], ["O", 0.2521, 0.8182, 0.3957], ["O", 0.2372, 0.4125, 0.4037], ["O", 0.4388, 0.407, 0.2261], ["O", 0.78, 0.9023, 0.7606], ["O", 0.5953, 0.101, 0.4828], ["Ta", 0.1003, 0.1837, 0.3847], ["Ta", 0.4169, 0.8699, 0.7655], ["B", 0.3688, 0.9677, 0.394], ["O", 0.3932, 0.1702, 0.6798], ["O", 0.9949, 0.5894, 0.8448], ["O", 0.7755, 0.0631, 0.6475], ["O", 0.8057, 0.0847, 0.4812], ["B", 0.9477, 0.8332, 0.863], ["Ta", 0.6663, 0.9871, 0.427], ["O", 0.4744, 0.6117, 0.569], ["B", 0.3854, 0.3716, 0.7535], ["O", 0.2623, 0.1702, 0.2253], ["O", 0.3001, 0.9024, 0.7121], ["O", 0.258, 0.4717, 0.6386], ["Ta", 0.7327, 0.8478, 0.8353], ["O", 0.4094, 0.0268, 0.7919], ["O", 0.2078, 0.1458, 0.608], ["B", 0.1417, 0.3567, 0.748], ["O", 0.994, 0.3811, 0.513], ["B", 0.3347, 0.5099, 0.3707], ["O", 0.2621, 0.307, 0.878], ["B", 0.7026, 0.6624, 0.2998], ["O", 0.5037, 0.9692, 0.3974], ["B", 0.9019, 0.8619, 0.2597], ["B", 0.6424, 0.3927, 0.5585], ["O", 0.1989, 0.3484, 0.2349], ["Ta", 0.3139, 0.0782, 0.7417], ["B", 0.0794, 0.7098, 0.8726], ["B", 0.3662, 0.161, 0.346], ["O", 0.2023, 0.7183, 0.8866], ["O", 0.0165, 0.7437, 0.7069], ["O", 0.3828, 0.2573, 0.7759], ["Ta", 0.3777, 0.6654, 0.6476], ["O", 0.1222, 0.9991, 0.7478], ["O", 0.5823, 0.8379, 0.4847], ["O", 0.7874, 0.7292, 0.2594], ["O", 0.5811, 0.953, 0.7269], ["O", 0.2167, 0.6937, 0.6419], ["O", 0.866, 0.5192, 0.3904], ["O", 0.9995, 0.2243, 0.6083], ["O", 0.0445, 0.2502, 0.3298], ["O", 0.5071, 0.49, 0.7423], ["O", 0.6197, 0.7086, 0.3196], ["O", 0.0657, 0.3947, 0.8881], ["O", 0.2178, 0.356, 0.5302], ["O", 0.0024, 0.9842, 0.3878], ["B", 0.5058, 0.5028, 0.5748], ["Ta", 0.145, 0.4079, 0.4738], ["Ta", 0.4933, 0.1946, 0.4732], ["O", 0.1155, 0.5977, 0.3208], ["O", 0.4128, 0.3854, 0.6009], ["B", 0.986, 0.8969, 0.3486], ["O", 0.704, 0.5486, 0.3204], ["O", 0.2162, 0.7109, 0.781], ["O", 0.917, 0.8241, 0.8124], ["O", 0.6887, 0.3498, 0.5181], ["Ta", 0.6562, 0.3854, 0.3573], ["B", 0.8571, 0.2, 0.6234], ["H", 0.1619, 0.1045, 0.2245], ["H", 0.2111, 0.6874, 0.2336], ["H", 0.9217, 0.8801, 0.1871], ["H", 0.4536, 0.5009, 0.2287], ["H", 0.2874, 0.2641, 0.8514], ["H", 0.3249, 0.4073, 0.8739], ["H", 0.1049, 0.3318, 0.8885], ["H", 0.7545, 0.0762, 0.87]]}, "structure_after_r2scan": {"lattice_angstrom": [[10.97, 0.0, 0.0], [-5.485, 9.5, 0.0], [0.0, 0.0, 26.71]], "sites_fractional": [["W", 0.1538, 0.6521, 0.0573], ["S", 0.8201, 0.3188, 0.9981], ["S", 0.8205, 0.3186, 0.1157], ["W", 0.3206, 0.9856, 0.057], ["S", 0.9872, 0.6515, 0.9983], ["S", 0.9869, 0.6521, 0.1159], ["W", 0.1531, 0.1516, 0.0566], ["S", 0.8188, 0.817, 0.9989], ["S", 0.82, 0.8184, 0.1151], ["W", 0.3198, 0.4853, 0.0574], ["S", 0.9867, 0.1518, 0.9978], ["S", 0.987, 0.1522, 0.1156], ["W", 0.4871, 0.8186, 0.0574], ["S", 0.1544, 0.4863, 0.9985], ["S", 0.1523, 0.4843, 0.1157], ["W", 0.487, 0.3184, 0.0572], ["S", 0.1538, 0.9851, 0.9979], ["S", 0.1541, 0.9856, 0.1155], ["W", 0.6522, 0.6505, 0.0575], ["S", 0.3206, 0.3193, 0.9985], ["S", 0.3191, 0.3174, 0.1155], ["W", 0.8202, 0.9858, 0.0568], ["S", 0.4862, 0.6513, 0.9987], ["S", 0.4862, 0.6515, 0.1164], ["W", 0.6535, 0.152, 0.057], ["S", 0.3209, 0.8187, 0.9986], ["S", 0.3204, 0.8191, 0.116], ["W", 0.8201, 0.4853, 0.0571], ["S", 0.487, 0.1522, 0.9982], ["S", 0.4871, 0.1519, 0.116], ["W", 0.9875, 0.8186, 0.0568], ["S", 0.6532, 0.4852, 0.9984], ["S", 0.6534, 0.4844, 0.1162], ["W", 0.9869, 0.3186, 0.0567], ["S", 0.6531, 0.985, 0.9982], ["S", 0.6542, 0.9858, 0.1159], ["Ta", 0.4042, 0.1857, 0.6086], ["Ta", 0.9262, 0.8337, 0.7361], ["Ta", 0.1545, 0.6915, 0.7091], ["Ta", 0.7234, 0.9249, 0.6931], ["O", 0.6678, 0.8328, 0.3923], ["O", 0.7531, 0.6531, 0.7339], ["O", 0.6255, 0.6631, 0.8035], ["O", 0.4806, 0.2834, 0.3274], ["B", 0.3931, 0.9005, 0.5761], ["B", 0.4672, 0.7139, 0.8596], ["B", 0.63, 0.6014, 0.76], ["O", 0.5714, 0.3427, 0.4227], ["O", 0.0311, 0.2899, 0.7131], ["B", 0.9083, 0.4476, 0.4224], ["O", 0.9679, 0.9348, 0.2194], ["O", 0.6024, 0.3115, 0.6011], ["O", 0.2995, 0.5994, 0.4842], ["Ta", 0.153, 0.535, 0.8443], ["Ta", 0.1909, 0.3064, 0.5974], ["O", 0.3889, 0.0046, 0.6005], ["O", 0.95, 0.3556, 0.2661], ["O", 0.3604, 0.0489, 0.436], ["O", 0.768, 0.0325, 0.8403], ["Ta", 0.4407, 0.7362, 0.5233], ["O", 0.144, 0.4274, 0.7861], ["O", 0.0503, 0.8014, 0.8832], ["O", 0.3586, 0.0385, 0.3479], ["O", 0.4588, 0.8262, 0.5955], ["O", 0.476, 0.81, 0.8233], ["O", 0.7872, 0.1946, 0.5768], ["Ta", 0.7957, 0.2323, 0.5095], ["O", 0.3596, 0.6936, 0.7158], ["O", 0.8889, 0.9058, 0.6786], ["O", 0.3487, 0.5879, 0.8623], ["O", 0.4014, 0.1952, 0.5304], ["Ta", 0.8374, 0.1971, 0.3118], ["O", 0.4541, 0.6188, 0.3891], ["Ta", 0.0818, 0.6742, 0.3749], ["O", 0.2615, 0.1901, 0.3641], ["O", 0.7489, 0.0543, 0.2728], ["O", 0.2148, 0.6085, 0.2268], ["O", 0.3534, 0.8545, 0.5282], ["O", 0.8102, 0.1109, 0.3797], ["O", 0.5862, 0.7564, 0.6636], ["B", 0.3004, 0.3086, 0.2327], ["O", 0.7242, 0.2803, 0.3323], ["O", 0.8219, 0.3218, 0.4399], ["O", 0.0565, 0.5209, 0.4273], ["O", 0.8822, 0.3186, 0.6539], ["Ta", 0.1464, 0.4607, 0.2729], ["O", 0.5914, 0.761, 0.8848], ["O", 0.0026, 0.7852, 0.3543], ["B", 0.5751, 0.7177, 0.366], ["O", 0.2963, 0.5081, 0.3212], ["O", 0.9435, 0.9288, 0.3052], ["O", 0.0645, 0.2186, 0.4502], ["O", 0.0251, 0.5001, 0.709], ["O", 0.8752, 0.8707, 0.888], ["B", 0.9742, 0.3648, 0.6918], ["O", 0.6226, 0.5053, 0.5521], ["O", 0.261, 0.3476, 0.7316], ["O", 0.2535, 0.8206, 0.3941], ["O", 0.2364, 0.4143, 0.4034], ["O", 0.4407, 0.4061, 0.2298], ["O", 0.7937, 0.9102, 0.7618], ["O", 0.5977, 0.101, 0.48], ["Ta", 0.097, 0.1855, 0.3838], ["Ta", 0.4168, 0.871, 0.7682], ["B", 0.3697, 0.9692, 0.3925], ["O", 0.3959, 0.1733, 0.68], ["O", 0.9994, 0.5767, 0.8461], ["O", 0.7791, 0.0697, 0.6494], ["O", 0.8064, 0.0836, 0.48], ["B", 0.9549, 0.8276, 0.8622], ["Ta", 0.6674, 0.9875, 0.4249], ["O", 0.4799, 0.6132, 0.5679], ["B", 0.3878, 0.3731, 0.7512], ["O", 0.2614, 0.1702, 0.2352], ["O", 0.3037, 0.9061, 0.7131], ["O", 0.2619, 0.4761, 0.6375], ["Ta", 0.7429, 0.8486, 0.8364], ["O", 0.4114, 0.0308, 0.7926], ["O", 0.2103, 0.1474, 0.6075], ["B", 0.1459, 0.3563, 0.745], ["O", 0.994, 0.3813, 0.5131], ["B", 0.3296, 0.5144, 0.3699], ["O", 0.2679, 0.2982, 0.8764], ["B", 0.697, 0.662, 0.2988], ["O", 0.5047, 0.9688, 0.3953], ["B", 0.8938, 0.8616, 0.26], ["B", 0.6428, 0.3903, 0.5583], ["O", 0.2014, 0.3523, 0.2348], ["Ta", 0.3171, 0.0813, 0.7424], ["B", 0.0853, 0.7006, 0.8723], ["B", 0.3647, 0.164, 0.3455], ["O", 0.2098, 0.7115, 0.885], ["O", 0.0191, 0.746, 0.7058], ["O", 0.3865, 0.2621, 0.7755], ["Ta", 0.3838, 0.67, 0.6484], ["O", 0.1247, 0.0005, 0.749], ["O", 0.5834, 0.8364, 0.4823], ["O", 0.7797, 0.7287, 0.258], ["O", 0.5848, 0.95, 0.7307], ["O", 0.2258, 0.7011, 0.642], ["O", 0.8663, 0.5224, 0.392], ["O", 0.0023, 0.2262, 0.6074], ["O", 0.0429, 0.2532, 0.3289], ["O", 0.5072, 0.4937, 0.7402], ["O", 0.6084, 0.7022, 0.3179], ["O", 0.0699, 0.38, 0.8868], ["O", 0.2199, 0.3571, 0.5295], ["O", 0.9998, 0.9862, 0.3883], ["B", 0.5084, 0.5034, 0.5738], ["Ta", 0.1448, 0.4099, 0.4735], ["Ta", 0.4949, 0.195, 0.4731], ["O", 0.1091, 0.595, 0.3207], ["O", 0.4151, 0.3859, 0.6001], ["B", 0.9807, 0.8964, 0.3495], ["O", 0.7064, 0.5544, 0.3213], ["O", 0.215, 0.7107, 0.7798], ["O", 0.9182, 0.8122, 0.8119], ["O", 0.6881, 0.3453, 0.518], ["Ta", 0.657, 0.3906, 0.3579], ["B", 0.8605, 0.203, 0.6229], ["H", 0.1613, 0.106, 0.2307], ["H", 0.2164, 0.6968, 0.2265], ["H", 0.9239, 0.8901, 0.188], ["H", 0.4554, 0.4993, 0.2248], ["H", 0.3008, 0.2603, 0.8506], ["H", 0.3349, 0.3983, 0.8765], ["H", 0.112, 0.3192, 0.8876], ["H", 0.7599, 0.0745, 0.8709]]}, "definitions": "The barrier for holes is the channel's valence edge less the insulator's, and that for electrons is the insulator's conduction edge less the channel's. By our own rule, the glass's valence edge passes over one filled level for every 20 anions, which in oxides usually puts it 0.2 to 0.7 eV under the highest, and with nitrogen can put it further. Its conduction edge passes over up to as many empty levels that are spread over fewer than ten atoms.", "run_times": ["r²SCAN and HSE06 on the channel in our DFT code, 2 runs (3 to 12 atoms): 22 to 28 s each on 16 vCPUs (AMD EPYC, Intel Xeon).", "melt, quench and vibrations of the glass with PET-MAD, 6 runs (108 atoms): 2,777 to 2,928 s each on 4 vCPUs (AMD EPYC).", "r²SCAN relaxation of the glass in our DFT code, 6 runs (108 atoms): 196 to 463 s each on 16 vCPUs (AMD EPYC).", "levels of the glass in our DFT code, once with HSE06 and twice with dielectric-dependent PBE0, 6 runs (108 atoms): 207 to 938 s each on 16 vCPUs (AMD EPYC).", "melt and quench of the film with PET-MAD, 16 runs (132 atoms): 1,993 to 2,353 s each on 4 vCPUs (AMD EPYC).", "relaxation of the sheet on the film with PET-MAD and D3, 16 runs (168 atoms): 502 to 789 s each on 4 vCPUs (AMD EPYC).", "r²SCAN+rVV10 relaxation of the stack in our DFT code, 16 runs (168 atoms): 70 to 147 s each on 16 vCPUs (AMD EPYC, Intel Xeon)."]}